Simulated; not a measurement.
{"subject": "A step of wet etching: the Si–O bond of Si(OH)₂–O in the ring Si(OH)₂O(SiH₂O)₃, attacked in water by OH⁻ with N(CH₃)₄⁺, with 3 further water molecules", "context": "The cluster is a free molecule that stands for one site of SiO₂, with no lattice to hold it. The etchant is met in concentrated TMAH. Clusters and etchants are crossed systematically, so this needn't be a workable etch, and one step's rate isn't a film's etch rate.", "cluster_smiles": "O[Si:1]1(O)O[SiH2]O[SiH2]O[SiH2][O:2]1", "etchant_smiles": "[OH-:3].C[N+](C)(C)C", "numbered_atoms": "1 is the centre, 2 leaves it, and 3 or an atom like it attacks. Protons on N, O, S and halogens are free to move, so the names are of the starting forms.", "total_charge": 0, "method": {"search": "A learned potential (OrbMol-v2), with a correction for the solvent that we fitted to DFT, searched at random for the complexes, intermediates and saddles, with protons passing directly or by way of the other molecules. It kept only paths on which the named etchant breaks the named bond, though a water may bind the centre too, and which leave the cluster's other bonds whole. So an attack by another of the molecules, on another bond or on a capping group may be faster. Most of that search ran on a quicker network that we taught to copy the potential, which then refined the lowest. All structures are closed shells, so no path by way of radicals, or of the solid's own electrons and holes, was searched.", "structures_and_vibrations": "B3LYP-D4 in PySCF, in a C-PCM continuum of water with SMD's radii (but at least 2 Å for metals), then converged the lowest candidates, followed each saddle downhill to both its ends by relaxations in short steps, and gave the vibrations, by differences of its forces. Its basis is def2-SVP on H to F, and def2-TZVP on heavier atoms without the main groups' f functions, with diffuse functions on N, chalcogens and halogens. Every structure, vibration and energy here is from DFT or beyond. ", "energies": "Final energies are single points by PySCF, in the def2-TZVPD basis with density fitting, in SMD's continuum of water at 25 °C, with SMD18's radii for Br and I and at least 2 Å for each metal. Elements past Kr have def2's scalar-relativistic core potentials, and there is no other relativity, no spin–orbit coupling and no counterpoise correction. The second continuum is C-PCM, with 1.2 times the van der Waals radii (1.32 Å for H, and at least 2.4 Å for metals) and no surface tensions. The values in a vacuum are on the same structures. There most ions with two or more negative charges don't bind their last electrons, which only the basis holds in. CCSD(T) is a composite estimate of its basis limit in a vacuum, with ωB97M-V's solvation energy added: Hartree–Fock in quadruple zeta, MP2's correlation extrapolated from triple and quadruple zeta (both by PySCF), and Psi4's DLPNO-CCSD(T) less its local MP2 in triple zeta, with its normal cut-offs, but for a tight one on pairs and looser ones on triples. The bases are jun-cc-pV(n+d)Z for H, B to F and Al to Cl, cc-pwCVnZ for the d block, and aug-cc-pwCVnZ less its highest diffuse shell for the heavier p block, with core potentials from Cu on. The d block's outer cores and the heavier p block's d shells are correlated, and other cores are frozen. On 14 small reactions of ours, the local approximation was 0.014 eV (0.6% of their mean size) from canonical CCSD(T) on average, and at most 0.04 eV (3%), and bound every complex a little too weakly.", "charges_and_bond_orders": "Charges, Wiberg's bond orders (both in intrinsic atomic orbitals) and frontier levels are ωB97M-V's in SMD. Atoms are numbered by their lines in that point's own structure, and angles are in degrees.", "free_energies": "A free energy adds to each method's energy the zero-point and thermal terms of a rigid rotor and harmonic oscillator, with Grimme's free-rotor entropy for soft modes, at 1 mol/L. Each state is the lowest arrangement that was found for it, with no symmetry number or entropy of conformers, so values are for one bond. Changes of conformer and of hydrogen bonds, the moves of protons away from an intermediate's centre or within the reactants' and products' complexes, and a metal's uptake of water are all taken to be fast.", "barriers_and_rates": "The barrier is the largest rise in free energy along the path, from the separate reactants, their complex, or any intermediate that is reached before that rise's top. B3LYP-D4, with estimated thermal terms, judges which minima off the path are so reached. But where such a minimum seemed deep enough to raise the barrier, and its way in lay within about 30 kJ/mol of that top, ωB97M-V at 25 °C settles it for all methods. Every method's barrier is along the path that is lowest by ωB97M-V, which needn't be its own lowest. Rates are Eyring's, with no tunnelling or recrossing. The continuum is that of pure water at 25 °C at every temperature, which is a rough stand-in for a hot or concentrated bath, and its own entropy is counted in the energy. Bringing molecules together costs a gas's entropy here, so a barrier from the separate reactants probably grows too fast with temperature, by roughly 15 kJ/mol in 100 K, and these rates give no reliable activation energy."}, "known_errors": "These calculations missed their check against measurements, in every method. On 31 measured rates of molecules in water, ωB97M-V's barriers are 13 kJ/mol (17%) off on average, which is over a hundredfold in rate. It orders 49 of 53 clearly different pairs of molecules' rates rightly, but its differences are about as far off as the measured ones are large. Against 19 etch rates of Si, Ge and their compounds, each taken as one site's barrier, it's 27 kJ/mol (30%) off, and orders only 16 of 21 clear pairs rightly, so it doesn't predict selectivities. Its 22 activation energies are 30 kJ/mol (51%) too low on average. No molecule tested an oxidation, fluoride's attack on Si, or any bond of Si or Ge but Si–O, and nothing tested HfO₂, ZrO₂, a low-k film or any III–V compound but AlN. For Si–O bonds, ωB97M-V's barriers are 13 kJ/mol (19%) too high on average for four methylsiloxanes with H₃O⁺ and OH⁻, but 30 (30%) too low against six etch rates of silica. Water's own path also runs in such a bath, so a barrier above water's doesn't mean that this etchant slows the step. In our own tests, three new searches in place of the one, with an earlier and less thorough way of following them up, moved 102 barriers by 4 kJ/mol (6%) on average, 13 of them by over 10, and by at most 26. Converging and vibrating the structures again in a triple-zeta basis on every atom moved 21 smaller cases' barriers by 1.2 kJ/mol (1.4%) on average, and by at most 4. The forces leave out the grid's response. Adding it, on a finer grid, moved 34 structures' free energies by 0.3 kJ/mol on average (0.4% of a typical barrier), and by at most 3.", "separate_reactants": {"about": "The zero of every level is the cluster alone at 1 mol/L, and the etchant together with its waters at 1 mol/L, each in the continuum. That leaves out the coming together of C₄H₁₂N⁺ and OH⁻ from a dilute bath, whose free energy is +6 kJ/mol by ωB97M-V at 1 mol/L, from three waters round each.", "cluster": {"centre": "Si2", "centre's_charge": 1.97, "centre's_neighbours": [{"atoms": "Si2–O10", "group": "O(Si), which leaves", "length_ang": 1.622, "bond_order": 0.71, "charge": -1.02, "hydrogen_bonds_accepted": 0}, {"atoms": "Si2–O1", "group": "OH", "length_ang": 1.634, "bond_order": 0.75, "charge": -0.91, "hydrogen_bonds_accepted": 0, "angle_from_the_leaving_atom": 105}, {"atoms": "Si2–O3", "group": "OH", "length_ang": 1.631, "bond_order": 0.76, "charge": -0.91, "hydrogen_bonds_accepted": 0, "angle_from_the_leaving_atom": 111}, {"atoms": "Si2–O4", "group": "O(Si)", "length_ang": 1.618, "bond_order": 0.72, "charge": -1.02, "hydrogen_bonds_accepted": 0, "angle_from_the_leaving_atom": 111}], "highest_filled_eV": -10.744, "lowest_empty_eV": 0.69, "imaginary_modes_counted_as_real_per_cm": ["8i"]}, "etchant_with_its_waters": {"molecules": "C₄H₁₂N⁺ + OH⁻ + 3 H₂O", "highest_filled_eV": -9.823}}, "mechanism": "associative: the centre takes a new group, and the bond breaks afterwards", "lowest_path_found": [{"point": "the reactants' complex", "molecules": "Si₄H₇O₆⁻ + C₄H₁₂N⁺ + 4 H₂O", "free_energy_at_25_C_kJ_per_mol": {"ωB97M-V": -20.2, "PBE0-D3(BJ)": -22.4, "r²SCAN-D4": -23.4, "LC-ωPBE-D3(BJ)": -19.0, "ωB97M-V in C-PCM": -23.9}, "energy_without_thermal_terms_by_ωB97M-V_kJ_per_mol": -103.7, "centre": "Si2", "centre's_charge": 1.87, "centre's_neighbours": [{"atoms": "Si2–O10", "group": "O(Si), which leaves", "length_ang": 1.658, "bond_order": 0.64, "charge": -1.02, "hydrogen_bonds_accepted": 0}, {"atoms": "Si2–O1", "group": "O", "length_ang": 1.581, "bond_order": 0.99, "charge": -1.09, "hydrogen_bonds_accepted": 2, "angle_from_the_leaving_atom": 111}, {"atoms": "Si2–O3", "group": "OH", "length_ang": 1.647, "bond_order": 0.73, "charge": -0.95, "hydrogen_bonds_accepted": 0, "angle_from_the_leaving_atom": 107}, {"atoms": "Si2–O4", "group": "O(Si)", "length_ang": 1.654, "bond_order": 0.67, "charge": -1.02, "hydrogen_bonds_accepted": 0, "angle_from_the_leaving_atom": 106}]}, {"point": "saddle 1", "what": "Between the two ends of its descents, Si2–O19 forms and H20 moves from O19 to O1.", "unstable_mode_per_cm": "169i", "that_mode_mostly_changes": ["Si2–O19"], "free_energy_at_25_C_kJ_per_mol": {"ωB97M-V": 32.6, "PBE0-D3(BJ)": 35.8, "r²SCAN-D4": 29.3, "LC-ωPBE-D3(BJ)": 38.1, "ωB97M-V in C-PCM": 25.0}, "energy_without_thermal_terms_by_ωB97M-V_kJ_per_mol": -46.1, "centre": "Si2", "centre's_charge": 1.89, "centre's_neighbours": [{"atoms": "Si2–O10", "group": "O(Si), which leaves", "length_ang": 1.673, "bond_order": 0.63, "charge": -1.02, "hydrogen_bonds_accepted": 0}, {"atoms": "Si2–O1", "group": "OH", "length_ang": 1.649, "bond_order": 0.74, "charge": -0.92, "hydrogen_bonds_accepted": 0, "angle_from_the_leaving_atom": 98}, {"atoms": "Si2–O3", "group": "OH", "length_ang": 1.629, "bond_order": 0.77, "charge": -0.92, "hydrogen_bonds_accepted": 0, "angle_from_the_leaving_atom": 100}, {"atoms": "Si2–O4", "group": "O(Si)", "length_ang": 1.647, "bond_order": 0.67, "charge": -1.01, "hydrogen_bonds_accepted": 0, "angle_from_the_leaving_atom": 101}, {"atoms": "Si2–O19", "group": "OH", "length_ang": 2.448, "bond_order": 0.19, "charge": -0.9, "hydrogen_bonds_accepted": 2, "angle_from_the_leaving_atom": 175}], "other_imaginary_modes_counted_as_real_per_cm": ["21i"]}, {"point": "intermediate 1", "what": "an adduct", "molecules": "Si₄H₉O₇⁻ + C₄H₁₂N⁺ + 3 H₂O", "free_energy_at_25_C_kJ_per_mol": {"ωB97M-V": -5.8, "PBE0-D3(BJ)": 4.0, "r²SCAN-D4": 1.0, "LC-ωPBE-D3(BJ)": -3.2, "ωB97M-V in C-PCM": -8.1}, "energy_without_thermal_terms_by_ωB97M-V_kJ_per_mol": -91.7, "centre": "Si2", "centre's_charge": 1.85, "centre's_neighbours": [{"atoms": "Si2–O10", "group": "O(Si), which leaves", "length_ang": 1.679, "bond_order": 0.64, "charge": -1.01, "hydrogen_bonds_accepted": 0}, {"atoms": "Si2–O1", "group": "OH", "length_ang": 1.694, "bond_order": 0.68, "charge": -0.88, "hydrogen_bonds_accepted": 1, "angle_from_the_leaving_atom": 120}, {"atoms": "Si2–O3", "group": "OH", "length_ang": 1.685, "bond_order": 0.69, "charge": -0.9, "hydrogen_bonds_accepted": 0, "angle_from_the_leaving_atom": 118}, {"atoms": "Si2–O4", "group": "O(Si)", "length_ang": 1.806, "bond_order": 0.49, "charge": -1.01, "hydrogen_bonds_accepted": 1, "angle_from_the_leaving_atom": 91}, {"atoms": "Si2–O18", "group": "OH", "length_ang": 1.766, "bond_order": 0.56, "charge": -0.9, "hydrogen_bonds_accepted": 1, "angle_from_the_leaving_atom": 89}]}, {"point": "saddle 2", "what": "Between the two ends of its descents, Si2–O10 breaks.", "unstable_mode_per_cm": "201i", "that_mode_mostly_changes": ["Si2–O10"], "free_energy_at_25_C_kJ_per_mol": {"ωB97M-V": 19.3, "PBE0-D3(BJ)": 24.9, "r²SCAN-D4": 21.3, "LC-ωPBE-D3(BJ)": 25.2, "ωB97M-V in C-PCM": 15.5}, "energy_without_thermal_terms_by_ωB97M-V_kJ_per_mol": -65.1, "centre": "Si2", "centre's_charge": 1.89, "centre's_neighbours": [{"atoms": "Si2–O10", "group": "O(Si), which leaves", "length_ang": 2.294, "bond_order": 0.22, "charge": -1.04, "hydrogen_bonds_accepted": 1}, {"atoms": "Si2–O1", "group": "OH", "length_ang": 1.659, "bond_order": 0.71, "charge": -0.88, "hydrogen_bonds_accepted": 1, "angle_from_the_leaving_atom": 79}, {"atoms": "Si2–O3", "group": "OH", "length_ang": 1.678, "bond_order": 0.68, "charge": -0.93, "hydrogen_bonds_accepted": 0, "angle_from_the_leaving_atom": 170}, {"atoms": "Si2–O4", "group": "O(Si)", "length_ang": 1.646, "bond_order": 0.68, "charge": -1.01, "hydrogen_bonds_accepted": 0, "angle_from_the_leaving_atom": 86}, {"atoms": "Si2–O19", "group": "OH", "length_ang": 1.654, "bond_order": 0.72, "charge": -0.88, "hydrogen_bonds_accepted": 1, "angle_from_the_leaving_atom": 79}], "other_imaginary_modes_counted_as_real_per_cm": ["8i"]}, {"point": "the products' complex", "molecules": "Si₄H₉O₇⁻ + C₄H₁₂N⁺ + 3 H₂O", "free_energy_at_25_C_kJ_per_mol": {"ωB97M-V": -23.9, "PBE0-D3(BJ)": -28.6, "r²SCAN-D4": -31.8, "LC-ωPBE-D3(BJ)": -21.7, "ωB97M-V in C-PCM": -33.3}, "energy_without_thermal_terms_by_ωB97M-V_kJ_per_mol": -97.6, "centre": "Si2", "centre's_charge": 1.92, "centre's_neighbours": [{"atoms": "Si2–O10", "group": "O(Si), which leaves", "length_ang": 3.607, "bond_order": 0, "charge": -1.06, "hydrogen_bonds_accepted": 2}, {"atoms": "Si2–O1", "group": "OH", "length_ang": 1.633, "bond_order": 0.77, "charge": -0.94, "hydrogen_bonds_accepted": 0}, {"atoms": "Si2–O3", "group": "OH", "length_ang": 1.639, "bond_order": 0.73, "charge": -0.91, "hydrogen_bonds_accepted": 1}, {"atoms": "Si2–O4", "group": "O(Si)", "length_ang": 1.644, "bond_order": 0.68, "charge": -1.02, "hydrogen_bonds_accepted": 0}, {"atoms": "Si2–O19", "group": "OH", "length_ang": 1.615, "bond_order": 0.82, "charge": -0.96, "hydrogen_bonds_accepted": 0}], "imaginary_modes_counted_as_real_per_cm": ["9i"]}], "barrier": {"at_25_C_kJ_per_mol": {"ωB97M-V": 52.8, "PBE0-D3(BJ)": 58.2, "r²SCAN-D4": 52.7, "LC-ωPBE-D3(BJ)": 57.2, "ωB97M-V in C-PCM": 49.0}, "range_over_the_methods_kJ_per_mol": 9.2, "that_range_as_percent_of_ωB97M-V's_barrier": 17, "by_ωB97M-V_it_runs": "from the reactants' complex to saddle 1", "its_parts_by_ωB97M-V_kJ_per_mol": {"energy_in_a_vacuum": 30.3, "the_continuum": 27.2, "zero_point_energy": -5.8, "thermal_enthalpy": -2.0, "minus_T_times_entropy": 3.1}, "the_same_rise_by_the_structures'_B3LYP-D4_kJ_per_mol": 67.6}, "rates": [{"celsius": 25, "barrier_by_ωB97M-V_kJ_per_mol": 52.8, "log10_of_the_rate_per_second_with_1_mol_per_L_of_etchant_with_its_parts_together": {"ωB97M-V": 3.5, "PBE0-D3(BJ)": 2.6, "r²SCAN-D4": 3.6, "LC-ωPBE-D3(BJ)": 2.8, "ωB97M-V in C-PCM": 4.2}}, {"celsius": 80, "barrier_by_ωB97M-V_kJ_per_mol": 53.3, "log10_of_the_rate_per_second_with_1_mol_per_L_of_etchant_with_its_parts_together": {"ωB97M-V": 5.0, "PBE0-D3(BJ)": 4.2, "r²SCAN-D4": 5.0, "LC-ωPBE-D3(BJ)": 4.4, "ωB97M-V in C-PCM": 5.6}}], "net_reaction": {"about": "That bond's reaction with the neutral reagent, between separate molecules in the continuum with no explicit water, each at 1 mol/L but for water, which is pure. Against eight measured equilibria, ωB97M-V's net reactions are 28 kJ/mol (109%) too favourable for the four in which HF replaces a borate's OH, and 6 (47%) off on average for the rest.", "smiles": "O + O[Si]1(O)O[SiH2]O[SiH2]O[SiH2]O1 >> O[SiH2]O[SiH2]O[SiH2]O[Si](O)(O)O", "free_energy_at_25_C_kJ_per_mol": {"ωB97M-V": 27.7, "PBE0-D3(BJ)": 26.9, "r²SCAN-D4": 25.2, "LC-ωPBE-D3(BJ)": 29.2, "CCSD(T)": 32.8, "ωB97M-V in C-PCM": 27.3}, "energy_without_thermal_terms_by_ωB97M-V_kJ_per_mol": -7.5}, "starts_in_the_search": 8954, "series": ["Si(OH)₂ in a ring of O and SiH₂, in which what changes is the ring's size", "Si(OH)₂–O in the ring Si(OH)₂O(SiH₂O)₃ with each etchant"], "structures_ang": {"the separate cluster": ["O -2.211 0.746 1.467", "Si -0.635 1.121 1.252", "O -0.137 2.342 2.213", "O -0.339 1.629 -0.256", "Si 0.154 1.433 -1.803", "O 0.907 -0.010 -1.973", "Si 0.904 -1.643 -1.851", "O 0.409 -2.089 -0.355", "Si 0.445 -1.830 1.262", "O 0.181 -0.243 1.573", "H -2.886 1.430 1.338", "H -0.275 2.275 3.170", "H -1.032 1.480 -2.681", "H 1.126 2.494 -2.123", "H -0.047 -2.215 -2.824", "H 2.286 -2.110 -2.078", "H 1.777 -2.171 1.799", "H -0.627 -2.641 1.869"], "the reactants' complex": ["O -2.722 -1.869 -1.178", "Si -2.028 -0.602 -0.536", "O -1.333 0.432 -1.613", "O -3.074 0.345 0.328", "Si -3.196 1.705 1.218", "O -1.998 1.770 2.339", "Si -1.178 1.075 3.572", "O -0.525 -0.349 3.101", "Si -0.466 -1.582 2.017", "O -0.838 -1.040 0.534", "O -1.274 -4.055 -1.007", "C 0.955 2.522 0.248", "N 2.226 1.728 0.215", "C 3.335 2.580 -0.324", "C 2.570 1.281 1.603", "C 2.044 0.528 -0.667", "O 1.117 -2.892 -1.628", "O 0.061 -1.057 -3.448", "O -2.466 -2.162 -3.788", "H -1.863 -3.235 -1.021", "H -1.331 -4.399 -0.104", "H -4.505 1.684 1.903", "H -3.049 2.901 0.362", "H -2.102 0.822 4.698", "H -0.083 1.986 3.955", "H 0.920 -2.091 2.001", "H -1.420 -2.628 2.448", "H -2.612 -2.068 -2.795", "H 0.158 1.887 0.645", "H 0.714 2.838 -0.774", "H 1.106 3.394 0.895", "H 3.457 3.449 0.333", "H 3.066 2.900 -1.337", "H 4.254 1.982 -0.343", "H 3.496 0.695 1.561", "H 2.705 2.169 2.232", "H 1.749 0.668 1.987", "H 1.810 0.873 -1.680", "H 2.975 -0.050 -0.663", "H 1.215 -0.070 -0.273", "H 1.391 -2.385 -0.849", "H 0.278 -3.344 -1.349", "H -0.771 -1.513 -3.716", "H 0.500 -1.699 -2.840", "H -0.771 -0.007 -2.301", "H -2.497 -3.114 -3.961"], "saddle 1": ["O -3.765 -1.155 -0.347", "Si -2.280 -0.445 -0.235", "O -1.072 -0.927 -1.216", "O -1.813 0.050 1.264", "Si -1.937 1.263 2.344", "O -1.161 2.608 1.817", "Si -0.963 3.806 0.723", "O -1.193 3.244 -0.795", "Si -2.115 2.293 -1.771", "O -2.679 1.014 -0.950", "O 0.327 -3.304 -1.331", "C 1.793 1.413 -1.408", "N 2.529 0.747 -0.285", "C 2.809 -0.680 -0.650", "C 3.821 1.464 -0.038", "C 1.690 0.789 0.955", "O -2.094 -4.590 -0.844", "O 0.570 -2.855 1.403", "O -1.924 -2.629 0.812", "H -3.706 -2.060 0.004", "H -0.631 -1.807 -1.153", "H -3.361 1.594 2.573", "H -1.270 0.833 3.588", "H -1.942 4.879 1.004", "H 0.425 4.294 0.823", "H -1.257 1.880 -2.901", "H -3.272 3.085 -2.240", "H 0.621 -3.229 -0.394", "H 1.586 2.450 -1.122", "H 2.424 1.380 -2.304", "H 0.859 0.868 -1.578", "H 3.343 -1.153 0.182", "H 3.425 -0.692 -1.557", "H 1.855 -1.187 -0.828", "H 3.597 2.504 0.224", "H 4.424 1.421 -0.953", "H 4.343 0.966 0.788", "H 1.520 1.836 1.227", "H 2.227 0.270 1.758", "H 0.738 0.290 0.749", "H -0.453 -3.903 -1.278", "H -2.099 -3.863 -0.121", "H -0.433 -2.721 1.225", "H 0.925 -1.968 1.553", "H -2.410 -2.640 1.649", "H -2.025 -5.430 -0.368"], "intermediate 1": ["O 1.980 -2.845 1.004", "Si 1.406 -1.291 0.647", "O 1.800 0.053 1.583", "O 2.903 -0.990 -0.316", "Si 4.042 0.163 -0.293", "O 3.435 1.629 -0.757", "Si 2.045 2.390 -1.158", "O 0.984 1.344 -1.836", "Si 0.557 -0.222 -2.106", "O 0.448 -1.048 -0.712", "O -1.958 -3.048 0.319", "C -1.381 1.933 1.621", "N -2.508 1.835 0.638", "C -3.758 2.388 1.252", "C -2.725 0.397 0.271", "C -2.165 2.621 -0.591", "O 0.237 -4.822 -0.010", "O -0.059 -1.634 1.571", "O 3.401 -2.999 -2.150", "H 2.872 -3.003 0.663", "H 1.130 0.252 2.251", "H 5.077 -0.202 -1.289", "H 4.673 0.340 1.034", "H 2.365 3.435 -2.152", "H 1.426 2.980 0.047", "H -0.787 -0.198 -2.718", "H 1.536 -0.828 -3.034", "H -2.165 -2.593 -0.510", "H -1.642 1.347 2.510", "H -0.477 1.531 1.154", "H -1.239 2.988 1.884", "H -3.584 3.439 1.512", "H -4.571 2.305 0.520", "H -3.992 1.805 2.150", "H -1.794 -0.002 -0.142", "H -3.531 0.345 -0.470", "H -2.999 -0.155 1.177", "H -1.247 2.209 -1.024", "H -2.013 3.668 -0.303", "H -2.995 2.536 -1.302", "H -0.603 -4.315 0.023", "H 0.892 -4.186 0.352", "H -1.281 -2.467 0.766", "H 0.112 -2.076 2.414", "H 3.206 -2.263 -1.523", "H 2.946 -2.745 -2.966"], "saddle 2": ["O -1.487 0.295 -1.269", "Si -2.304 1.408 -0.349", "O -3.792 1.341 -1.121", "O -2.640 0.901 1.180", "Si -3.174 -0.382 2.033", "O -1.915 -1.110 2.793", "Si -0.479 -0.802 3.531", "O 0.394 0.256 2.655", "Si 0.384 1.745 1.909", "O -0.157 1.705 0.405", "O -1.972 3.752 -3.301", "C 2.503 -3.323 -0.947", "N 1.931 -2.147 -0.215", "C 2.636 -1.984 1.099", "C 2.119 -0.906 -1.034", "C 0.469 -2.373 0.026", "O -0.252 1.512 -3.571", "O 1.403 2.486 -1.584", "O -2.129 3.043 -0.532", "H -0.585 0.201 -0.920", "H -4.154 0.457 -1.270", "H -4.129 0.103 3.051", "H -3.788 -1.384 1.138", "H -0.747 -0.245 4.876", "H 0.262 -2.074 3.611", "H 1.802 2.193 1.954", "H -0.429 2.635 2.787", "H -1.377 3.005 -3.532", "H 1.981 -3.422 -1.906", "H 3.572 -3.145 -1.110", "H 2.353 -4.221 -0.335", "H 2.202 -1.124 1.621", "H 3.702 -1.819 0.903", "H 2.491 -2.899 1.686", "H 1.703 -0.058 -0.479", "H 1.588 -1.031 -1.986", "H 3.191 -0.761 -1.209", "H -0.027 -2.507 -0.941", "H 0.351 -3.269 0.647", "H 0.062 -1.496 0.540", "H -2.117 3.622 -2.342", "H -0.805 0.963 -2.982", "H 0.417 1.881 -2.943", "H 0.830 2.209 -0.805", "H 1.379 3.454 -1.582", "H -1.266 3.317 -0.178"], "the products' complex": ["O -3.452 1.816 0.461", "Si -1.968 1.186 0.718", "O -0.878 1.882 -0.289", "O -2.009 -0.408 0.316", "Si -2.229 -1.929 0.859", "O -1.042 -2.354 1.901", "Si -0.281 -2.167 3.340", "O 1.001 -1.178 3.184", "Si 1.669 0.303 3.548", "O 0.822 1.531 2.978", "O -1.554 1.926 -2.941", "C 0.321 -1.256 -2.139", "N 1.667 -0.909 -1.576", "C 2.067 0.458 -2.046", "C 1.602 -0.927 -0.078", "C 2.677 -1.912 -2.043", "O -4.170 1.602 -2.147", "O 1.394 2.724 0.751", "O -1.614 1.395 2.280", "H -3.804 1.731 -0.463", "H -0.010 2.239 0.067", "H -3.533 -2.029 1.554", "H -2.158 -2.842 -0.297", "H -1.238 -1.613 4.325", "H 0.203 -3.502 3.748", "H 3.040 0.242 2.968", "H 1.787 0.337 5.035", "H -1.397 2.807 -3.312", "H 0.054 -2.263 -1.800", "H -0.407 -0.526 -1.771", "H 0.383 -1.223 -3.233", "H 3.045 0.701 -1.614", "H 1.312 1.175 -1.709", "H 2.123 0.446 -3.140", "H 2.595 -0.683 0.316", "H 1.295 -1.927 0.245", "H 0.870 -0.183 0.247", "H 2.372 -2.904 -1.688", "H 2.708 -1.892 -3.139", "H 3.655 -1.641 -1.628", "H -1.206 1.969 -2.017", "H -4.461 0.709 -2.388", "H -3.268 1.697 -2.545", "H 1.248 2.289 1.657", "H 1.398 3.678 0.920", "H -0.628 1.427 2.585"]}, "run_times": ["search by a learned potential (OrbMol-v2) plus a model of solvation (46 atoms): 1,182 s on 32 vCPUs (Intel Xeon).", "convergence of saddles, with the descents to their ends, by B3LYP-D4 in C-PCM water, in PySCF, 2 runs (46 atoms): 2,244 to 2,836 s each on 16 vCPUs (AMD EPYC).", "relaxation of the lowest candidates by B3LYP-D4 in C-PCM water, in PySCF, 3 runs (46 atoms): 2,304 to 2,734 s each on 16 vCPUs (AMD EPYC, Intel Xeon).", "vibrations by B3LYP-D4 in C-PCM water, in PySCF, 15 runs (46 atoms): 1,275 to 2,547 s each on 32 vCPUs (AMD EPYC, Intel Xeon).", "search by a learned potential (OrbMol-v2) plus a model of solvation, 3 runs (18 to 28 atoms): 283 to 2,044 s each on 16 vCPUs (AMD EPYC).", "relaxation of the lowest candidates by B3LYP-D4 in C-PCM water, in PySCF, 3 runs (18 to 28 atoms): 248 to 419 s each on 8 vCPUs (AMD EPYC).", "vibrations by B3LYP-D4 in C-PCM water, in PySCF, 3 runs (18 to 28 atoms): 242 to 659 s each on 16 vCPUs (AMD EPYC).", "search by a learned potential (OrbMol-v2) plus a model of solvation (3 atoms): 10 s on 4 vCPUs (AMD EPYC).", "relaxation of the lowest candidates by B3LYP-D4 in C-PCM water, in PySCF (3 atoms): 17 s on 4 vCPUs (AMD EPYC).", "vibrations by B3LYP-D4 in C-PCM water, in PySCF (3 atoms): 7 s on 4 vCPUs (AMD EPYC).", "def2-TZVPD single points in PySCF, in four functionals in SMD water, and in ωB97M-V also in C-PCM and a vacuum, 5 runs (46 atoms): 1,163 to 2,242 s each on 16 vCPUs (AMD EPYC, Intel Xeon).", "def2-TZVPD single points in PySCF, in four functionals in SMD water, and in ωB97M-V also in C-PCM and a vacuum, 4 runs (3 to 28 atoms): 18 to 758 s each on 4 vCPUs (AMD EPYC, Intel Xeon)."]}